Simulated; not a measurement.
{"formula": "Lu7Ni2Te2", "space_group": "Imm2", "property": "magnetic ground state among collinear orders", "method": {"name": "r²SCAN", "program": "dft", "known_error": "On metals with no moment on V to Ni or in an f shell in our tests, it told rightly whether a magnet has a net moment or is an antiferromagnet in 4 of 7, gave moments to 7 of 18 that have no magnetic order, and made weak magnets' moments several times too large. Its competing phases and elements may have used any of our builds. Put on one zero, their energies agreed within 0.13 meV per atom in nine of ten, but about one magnetic run in fifty ended in another state."}, "notes": ["The values with spin–orbit coupling rest on a further run, with no atom moved and the spins started along c. All the others leave it out.", "The polarisation is averaged over about 0.1 eV."], "caution": "Some of these results are doubtful; see the notes after them.", "values": {"magnetic_order": "ferromagnetic", "kind_of_order_is_decided_in_this_method": false, "net_moment_μB_per_formula_unit": 0.48, "magnetisation_T": 0.021, "spin_polarisation_at_fermi_level_percent": 6, "with_spin_orbit": {"net_spin_moment_μB_per_formula_unit": 0.82}, "without_it_on_the_same_k_points": {"net_spin_moment_μB_per_formula_unit": 0.94}, "list_of_orders": [{"order": "parallel spins", "energy_meV_per_magnetic_atom": -2.1}, {"order": "no moments", "energy_meV_per_magnetic_atom": 0}]}, "structure": {"cell": {"a": 3.793, "b": 15.053, "c": 9.382}, "sites": [["Lu", "2a", 0, 0, 0], ["Lu", "4d", 0, 0.1349, 0.4164], ["Lu", "4d", 0, 0.3139, 0.6215], ["Lu", "4d", 0, 0.3543, 0.2725], ["Ni", "4d", 0, 0.2363, 0.9307], ["Te", "2a", 0, 0, 0.6604], ["Te", "2b", 0, 0.5, 0.7645]], "relaxed_in": "r²SCAN", "starting_structure": "a measured one from the Crystallography Open Database"}, "ground_state": {"method": "r²SCAN", "program": "dft", "energy_above_hull_meV_per_atom": 0}, "notes_on_the_results": {"notes": ["By their coarse meshes of k-points, the list's energies can be several meV off.", "The magnetic order is undecided, since the lowest states are too close to rank with confidence. One of them has no moments, and the values are for another. The pairs that Te bridges at over 140° are Lu–Te–Lu at 5.88 Å (142°). The moment lies between the atoms. DFT often gives a metal weak moments that the real one lacks, so this one's may not be real.", "No state is clearly lower than this one, of those found from nine collinear starts. The list's distances and energies, per magnetic atom, are from rougher runs with fewer k-points, on the structure relaxed from parallel spins. With the full k-points, and relaxed only where that promised a gain, the best other state lies 0.3 meV per magnetic atom higher. One rougher run, whose opposed spins are slight within the atomic spheres, ended 1.3 meV per magnetic atom above parallel spins, and isn't counted among the other states. The atoms that count as magnetic here are 5/7 of the Lu and all of the Ni.", "Its states at the Fermi level have no value with spin–orbit coupling, since the ground state and the further runs with it and without it don't all have the same net moment, which may or may not be the coupling's doing."]}}